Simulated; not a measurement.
{"formula": "CrMn2Ni", "space_group": "P4/mmm", "property": "optical response and colour of a metal", "method": {"name": "r²SCAN", "program": "dft", "known_error": "In our tests on 21 metals, its reflectance near 633 nm missed the measured one by 4 percentage points in the median, but by 19 to 28 in copper, TiN and AuAl₂, and in an earlier test by 38 in VN."}, "notes": ["The spectrum is that of independent particles, without local fields or spin–orbit coupling. The free electrons' damping isn't calculated, but taken as 0.1 eV. The transitions between bands are smeared by 0.1 eV, and their lifetimes, which would smooth peaks and dips, are left out.", "A reflectance is a flat surface's at normal incidence, and the colour is that of its mirror reflection in daylight. They and ε are means over polarisations. The film is free-standing and has that mean ε, and the sunlight is AM1.5G. The sphere is far smaller than the wavelength, and a value for a range is a mean over photon energy. The dip is the lowest clear local minimum from 390 to 750 nm, and its place is only rough.", "These are the figures of the magnetic order that is given, and can change much with that order. The plasma energy and colour can be far off if the moments are false.", "The lowest plasmon is taken as the first energy at which ε₁ rises through zero with an ε₂ under 2, or under 5 if that zero is sharp. The strongest peak of energy loss can lie far higher. Over 8 eV ε₁ often grazes zero, so the plasmon can be many eV wide, and another zero could have counted. Its energy hasn't been tested against measurement.", "The remaining notes are on the crystal's structure and ground state.", "r²SCAN can give a metal moments that are too large, or that the real one lacks, and can choose the wrong order.", "r²SCAN's large moments on Mn made several metals' volumes over 5% too large in our tests."], "values": {"unscreened_plasma_energy_of_free_electrons_eV": 4.4, "least_unscreened_plasma_energy_over_polarisations_eV": 4.01, "polarisation_of_plasmon_and_onset": "across c", "lowest_plasmon_eV": 14.86, "interband_onset_eV": null, "reflectance_percent": {"450 nm": 46, "550 nm": 43, "633 nm": 45, "650 nm": 46}, "permittivity_at_633_nm": {"ε1": 4.9, "ε2": 16}, "dip_in_reflectance": {"wavelength_nm": 520, "reflectance_percent": 43}, "interband_ε2": {"0.5 eV": 35, "0.75 eV": 23, "1 eV": 17, "1.25 eV": 18, "1.5 eV": 20, "2 eV": 15, "3 eV": 18, "5 eV": 7.1}, "colour_CIELAB": {"L*": 72, "a*": 3, "b*": -2, "C*": 4}, "sunlight_absorbed_by_an_opaque_piece_percent": 49, "daylight_through_a_10_nm_film_percent": 29, "width_of_hyperbolic_range_eV": 0.0, "absorption_of_a_small_sphere_in_water_um2_per_um3": {"400 to 700 nm": 11, "700 to 1350 nm": 6.4}, "mean_interband_ε2_from_800_to_2500_nm": 21}, "structure": {"cell": {"a": 3.001, "c": 5.807}, "sites": [["Cr", "1a", 0, 0, 0], ["Mn", "2h", 0.5, 0.5, 0.259], ["Ni", "1b", 0, 0, 0.5]], "relaxed_in": "r²SCAN", "starting_structure": "a calculated one from the Alexandria database"}, "ground_state": {"method": "r²SCAN", "program": "dft", "energy_above_hull_meV_per_atom": 0, "magnetic_order": "ferrimagnetic"}, "notes_on_the_results": {"notes": ["The free electrons' plasma energy is 4.40 eV (4.6 across c and 4.0 along c). The plasmon is given for light polarised across c, where the crystal conducts best. That polarisation's ε₁ first rises through zero at 1.07 eV, but with an ε₂ of 18 that is too damped to count as a plasmon. The lowest zero that is sharp, or has little loss, is the plasmon at 14.86 eV.", "Up to 8 eV, the mean ε₂ of the transitions between bands has local peaks of 37 at 0.4 eV and 23 at 3.4 eV. For light polarised across c, the ε₂ of the transitions between bands is already over 1 at 0.3 eV, the lowest energy that is looked at, so no onset is given. A clear window, in which it stays under 1 just above the plasmon, is looked for only where the plasmon lies under 5 eV.", "The absorption of a small sphere of it in water has no strong, clear peak between 0.5 and 5 eV, but rises to 62 μm² per μm³ by 5 eV. The sphere's plasmon needs ε₁ near −3.5 and a small ε₂.", "From 3.43 eV to 3.54 eV, ε₁ is negative for one polarisation and positive for another, and that is the widest of several such stretches. But to count as hyperbolic it has to be larger in size than ε₂ in both, and no such range is 0.05 eV wide. Within that stretch it comes nearest at 3.52 eV, where ε is 1.1 + 25i across c and −0.82 + 19i along c."]}, "run_times": {"this_property": ["r²SCAN single point with independent-particle optics (4 atoms, 3,872 k-points, 968-point k-mesh for the optics, 73 bands, k·p interpolation between the k-points, spin-polarised): 2.5 min on 4 vCPUs (Intel Xeon)."]}}